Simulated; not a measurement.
{"formula": "Ca6In2O", "space_group": "Fm-3m", "property": "magnetic ground state among collinear orders", "method": {"name": "r²SCAN", "program": "dft", "known_error": "On metals with no moment on V to Ni or in an f shell in our tests, it told rightly whether a magnet has a net moment or is an antiferromagnet in 4 of 7, gave moments to 7 of 18 that have no magnetic order, and made weak magnets' moments several times too large. Its competing phases and elements may have used any of our builds. Put on one zero, their energies agreed within 0.13 meV per atom in nine of ten, but about one magnetic run in fifty ended in another state."}, "notes": ["The moments are spins alone, and a site's is that within a sphere whose radius is about 0.4 of its atom's shortest bond.", "r²SCAN can give a metal moments that are too large, or that the real one lacks, and can choose the wrong order."], "caution": "Some of these results are doubtful; see the notes after them.", "structure": {"cell": {"a": 9.946}, "sites": [["Ca", "24e", 0.2406, 0, 0], ["In", "8c", 0.25, 0.25, 0.25], ["O", "4a", 0, 0, 0]], "relaxed_in": "r²SCAN", "starting_structure": "a calculated one from the Alexandria database"}, "values": {"magnetic_order": "ferromagnetic", "kind_of_order_is_decided_in_this_method": false, "net_moment_μB_per_formula_unit": 1.76, "magnetisation_T": 0.083, "site_moments_μB": {"Ca": 0.04, "In": 0.16}, "spin_polarisation_at_fermi_level_percent": -53, "list_of_orders": [{"order": "parallel spins", "energy_meV_per_magnetic_atom": 0}, {"order": "no moments", "energy_meV_per_magnetic_atom": 50}]}, "ground_state": {"method": "r²SCAN", "program": "dft", "energy_above_hull_meV_per_atom": 46}, "notes_on_the_results": {"notes": ["A rougher run with slight opposed spins ended close enough in energy to parallel spins that those may not be the lowest, so the kind of order isn't decided.", "By their coarse meshes of k-points, the list's energies can be several meV off.", "The polarisation is averaged over about 0.1 eV, and is negative since it favours the minority spin.", "This is the lowest state found from seven collinear starts. The list's distances and energies, per In, are from rougher runs with fewer k-points, on the structure relaxed from parallel spins. With the two compared states relaxed and with the full k-points, the best other state lies 43 meV per In higher. Most of the moment lies outside the spheres of the atoms that count as magnetic, so these energies aren't couplings between those atoms' spins. One rougher run, whose opposed spins are slight within the atomic spheres, ended 4.1 meV per In above parallel spins, and isn't counted among the other states. So parallel spins may lead by less or not at all.", "It isn't a half-metal: the majority spin has a gap of 0.26 eV, but the Fermi level lies 0.24 eV below it."]}}